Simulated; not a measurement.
{"series": "Permittivity and gap: Ruddlesden–Popper Ca₃M₂O₇, as a (001) film at −2% biaxial strain", "what_changes": "M", "about": "These values are gathered from the members' own records, and the series may have further members that aren't given here. A pair of members is compared in the methods that have both. The methods disagree on it if two put it in opposite orders, each by more than any stated margin, and it's otherwise too close to tell if one is within that margin. Signs are counted likewise. A percentage is null where the mean size is within the margin. Agreement between methods doesn't show that they're right.", "quantities": [{"quantity": "1000 over the static permittivity normal to the film", "methods_and_checks": [{"for": ["Hf", "Zr"], "about": "DFT in VASP at 0 K, in small ordered cells, from structures that the learned potential PET-MAD proposed. Each functional has its own relaxations. A ferroelectric cell's permittivity is that of one frozen domain. So a dopant or strain that makes it more polar can lower it here, and yet raise it at room temperature, by bringing the Curie point nearer. No such permittivity has a check against measurements. Of the checks against measurements that bear on such cells, r²SCAN+rVV10 passed 2 and missed 1, as the members' records say."}, {"for": ["Ti"], "about": "DFT in VASP at 0 K, in small ordered cells, from structures that the learned potential PET-MAD proposed. Each functional has its own relaxations. A ferroelectric cell's permittivity is that of one frozen domain. So a dopant or strain that makes it more polar can lower it here, and yet raise it at room temperature, by bringing the Curie point nearer. No such permittivity has a check against measurements. Of the checks against measurements that bear on such cells, r²SCAN+rVV10 passed 2 and missed 3, as the members' records say."}], "members": [{"member": "Hf", "note": "By formal charges, its ions' shifts give a polarisation in µC/cm² of 10.9 in r²SCAN+rVV10, 11.6 in PBEsol and 12.1 in the LDA.", "r²SCAN+rVV10": 45.1, "PBEsol": 39.7, "LDA": 38.0}, {"member": "Ti", "note": "By formal charges, its ions' shifts give a polarisation in µC/cm² of 5.2 in r²SCAN+rVV10, 7.3 in PBEsol and 6.8 in the LDA. Its own record lists a doubt.", "r²SCAN+rVV10": 34.2, "PBEsol": 32.6, "LDA": 35.8}, {"member": "Zr", "note": "By formal charges, its ions' shifts give a polarisation in µC/cm² of 12.3 in r²SCAN+rVV10, 12.9 in PBEsol and 13.5 in the LDA.", "r²SCAN+rVV10": 37.5, "PBEsol": 33.0, "LDA": 31.1}], "agreement": {"margin": 0.5, "all methods": {"on_each_member's_sign": {"agree": 3, "disagree": 0}, "on_each_pair's_order": {"agree": 2, "disagree": 1}}, "PBEsol against r²SCAN+rVV10": {"on_each_member's_sign": {"agree": 3, "disagree": 0}, "on_each_pair's_order": {"agree": 2, "disagree": 0, "too_close_to_tell": 1}, "mean_difference": -3.83, "mean_absolute_difference_as_percent_of_the_mean_size": 9.8, "mean_absolute_difference_in_changes_between_members_as_percent_of_their_mean_size": 34.9}, "LDA against r²SCAN+rVV10": {"on_each_member's_sign": {"agree": 3, "disagree": 0}, "on_each_pair's_order": {"agree": 2, "disagree": 1}, "mean_difference": -3.97, "mean_absolute_difference_as_percent_of_the_mean_size": 12.9, "mean_absolute_difference_in_changes_between_members_as_percent_of_their_mean_size": 79.8}}}, {"quantity": "1000 over the mean static permittivity", "methods_and_checks": [{"for": ["Hf", "Zr"], "about": "DFT in VASP at 0 K, in small ordered cells, from structures that the learned potential PET-MAD proposed. Each functional has its own relaxations. A ferroelectric cell's permittivity is that of one frozen domain. So a dopant or strain that makes it more polar can lower it here, and yet raise it at room temperature, by bringing the Curie point nearer. No such permittivity has a check against measurements. Of the checks against measurements that bear on such cells, r²SCAN+rVV10 passed 2 and missed 1, as the members' records say."}, {"for": ["Ti"], "about": "DFT in VASP at 0 K, in small ordered cells, from structures that the learned potential PET-MAD proposed. Each functional has its own relaxations. A ferroelectric cell's permittivity is that of one frozen domain. So a dopant or strain that makes it more polar can lower it here, and yet raise it at room temperature, by bringing the Curie point nearer. No such permittivity has a check against measurements. Of the checks against measurements that bear on such cells, r²SCAN+rVV10 passed 2 and missed 3, as the members' records say."}], "members": [{"member": "Hf", "note": "By formal charges, its ions' shifts give a polarisation in µC/cm² of 10.9 in r²SCAN+rVV10, 11.6 in PBEsol and 12.1 in the LDA.", "r²SCAN+rVV10": 46.9, "PBEsol": 42.3, "LDA": 42.2}, {"member": "Ti", "note": "By formal charges, its ions' shifts give a polarisation in µC/cm² of 5.2 in r²SCAN+rVV10, 7.3 in PBEsol and 6.8 in the LDA. Its own record lists a doubt.", "r²SCAN+rVV10": 16.7, "PBEsol": 15.4, "LDA": 18.8}, {"member": "Zr", "note": "By formal charges, its ions' shifts give a polarisation in µC/cm² of 12.3 in r²SCAN+rVV10, 12.9 in PBEsol and 13.5 in the LDA.", "r²SCAN+rVV10": 39.3, "PBEsol": 35.4, "LDA": 35.8}], "agreement": {"margin": 0.5, "all methods": {"on_each_member's_sign": {"agree": 3, "disagree": 0}, "on_each_pair's_order": {"agree": 3, "disagree": 0}}, "PBEsol against r²SCAN+rVV10": {"on_each_member's_sign": {"agree": 3, "disagree": 0}, "on_each_pair's_order": {"agree": 3, "disagree": 0}, "mean_difference": -3.27, "mean_absolute_difference_as_percent_of_the_mean_size": 9.5, "mean_absolute_difference_in_changes_between_members_as_percent_of_their_mean_size": 10.9}, "LDA against r²SCAN+rVV10": {"on_each_member's_sign": {"agree": 3, "disagree": 0}, "on_each_pair's_order": {"agree": 3, "disagree": 0}, "mean_difference": -2.03, "mean_absolute_difference_as_percent_of_the_mean_size": 10.0, "mean_absolute_difference_in_changes_between_members_as_percent_of_their_mean_size": 22.5}}}, {"quantity": "the permittivity between fields of ±1 MV/cm normal to the film", "methods_and_checks": [{"for": ["Hf", "Zr"], "about": "DFT in VASP at 0 K, in small ordered cells, from structures that the learned potential PET-MAD proposed. Each functional has its own relaxations. For such cells it has no check against measurements."}, {"for": ["Ti"], "about": "DFT in VASP at 0 K, in small ordered cells, from structures that the learned potential PET-MAD proposed. Each functional has its own relaxations. Of the checks against measurements that bear on such cells, r²SCAN+rVV10 passed none and missed 1, as the members' records say."}], "members": [{"member": "Hf", "r²SCAN+rVV10": 22.0, "PBEsol": 25.1, "LDA": 26.1}, {"member": "Ti", "note": "Its own record lists a doubt.", "r²SCAN+rVV10": 29.3, "PBEsol": 30.7, "LDA": 28.0}, {"member": "Zr", "r²SCAN+rVV10": 26.7, "PBEsol": 30.3, "LDA": 31.9}], "agreement": {"margin": 0.8, "all methods": {"on_each_member's_sign": {"agree": 3, "disagree": 0}, "on_each_pair's_order": {"agree": 2, "disagree": 1}}, "PBEsol against r²SCAN+rVV10": {"on_each_member's_sign": {"agree": 3, "disagree": 0}, "on_each_pair's_order": {"agree": 2, "disagree": 0, "too_close_to_tell": 1}, "mean_difference": 2.7, "mean_absolute_difference_as_percent_of_the_mean_size": 10.4, "mean_absolute_difference_in_changes_between_members_as_percent_of_their_mean_size": 30.1}, "LDA against r²SCAN+rVV10": {"on_each_member's_sign": {"agree": 3, "disagree": 0}, "on_each_pair's_order": {"agree": 2, "disagree": 1}, "mean_difference": 2.67, "mean_absolute_difference_as_percent_of_the_mean_size": 13.6, "mean_absolute_difference_in_changes_between_members_as_percent_of_their_mean_size": 89.0}}}, {"quantity": "the gap, in eV", "methods_and_checks": ["DFT in VASP at 0 K, in small ordered cells, from structures that the learned potential PET-MAD proposed. Each functional has its own relaxations, but for the hybrids and any G₀W₀, which are on the r²SCAN+rVV10 structures. Of the checks against measurements that bear on such cells, HSE06 passed 1 and missed none, as the members' records say."], "members": [{"member": "Hf", "r²SCAN+rVV10": 5.06, "PBEsol": 4.44, "LDA": 4.4, "HSE06": 6.22, "dielectric-dependent hybrid": 6.85}, {"member": "Ti", "note": "Its own record lists a doubt.", "r²SCAN+rVV10": 2.99, "PBEsol": 2.57, "LDA": 2.56, "HSE06": 4.16, "dielectric-dependent hybrid": 4.26}, {"member": "Zr", "r²SCAN+rVV10": 4.66, "PBEsol": 4.1, "LDA": 4.11, "HSE06": 5.78, "dielectric-dependent hybrid": 6.32}], "agreement": {"margin": 0.02, "all methods": {"on_each_member's_sign": {"agree": 3, "disagree": 0}, "on_each_pair's_order": {"agree": 3, "disagree": 0}}, "PBEsol against r²SCAN+rVV10": {"on_each_member's_sign": {"agree": 3, "disagree": 0}, "on_each_pair's_order": {"agree": 3, "disagree": 0}, "mean_difference": -0.533, "mean_absolute_difference_as_percent_of_the_mean_size": 12.6, "mean_absolute_difference_in_changes_between_members_as_percent_of_their_mean_size": 9.7}, "LDA against r²SCAN+rVV10": {"on_each_member's_sign": {"agree": 3, "disagree": 0}, "on_each_pair's_order": {"agree": 3, "disagree": 0}, "mean_difference": -0.547, "mean_absolute_difference_as_percent_of_the_mean_size": 12.9, "mean_absolute_difference_in_changes_between_members_as_percent_of_their_mean_size": 11.1}, "HSE06 against r²SCAN+rVV10": {"on_each_member's_sign": {"agree": 3, "disagree": 0}, "on_each_pair's_order": {"agree": 3, "disagree": 0}, "mean_difference": 1.15, "mean_absolute_difference_as_percent_of_the_mean_size": 27.1, "mean_absolute_difference_in_changes_between_members_as_percent_of_their_mean_size": 2.4}, "dielectric-dependent hybrid against r²SCAN+rVV10": {"on_each_member's_sign": {"agree": 3, "disagree": 0}, "on_each_pair's_order": {"agree": 3, "disagree": 0}, "mean_difference": 1.57, "mean_absolute_difference_as_percent_of_the_mean_size": 37.1, "mean_absolute_difference_in_changes_between_members_as_percent_of_their_mean_size": 25.1}}}]}